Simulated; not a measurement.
{"series": "Core levels after a step on bare Co(0001): first a precursor of Mo dissociates at its bond to Cl; and in this step the fragment gives Cl to the face", "what_changes": "the rest of the precursor", "about": "These values are gathered from the members' own records, and the series may have further members that aren't given here. A pair of members is compared in the methods that have both. The methods disagree on it if two put it in opposite orders, each by more than any stated margin, and it's otherwise too close to tell if one is within that margin. Signs are counted likewise. A percentage is null where the mean size is within the margin. Agreement between methods doesn't show that they're right.", "quantities": [{"quantity": "Mo 3d5/2 binding energy from the Fermi level, in eV", "methods_and_checks": ["Plane-wave PAW DFT in VASP 6.6.1, as the difference of total energies with and without a core hole, corrected on a surface for the hole's periodic images. Each functional takes the same structure, which r²SCAN+rVV10 in our DFT code relaxed, mostly from a learned potential's proposal. Each element's binding energies are tied to one measured line, so the functionals' agreement on their size shows little, and it's their changes between members that test them. The runs have a frozen core, and on our test molecules r²SCAN's 2p shifts of Al, Si, P and S were on average 6 to 7% larger than all-electron PySCF's, by up to 0.6 eV, and some metals' were off by as large a share or more. A small shift whose initial- and final-state parts nearly cancel can be off by a larger one. A member with unlike atoms of an element gives the sort that its note names. Unless the quantity names an element, that atom can be of another element from one member to the next, as the one that binds comes first. Outside metals each face has its own zero, its vacuum level, so a change of binding energy between faces includes that of their potentials, and spectra wouldn't show it as it stands. Members can differ in their site and coverage, and their own records have the known errors."], "members": [{"member": "MoCl₅", "note": "3d5/2 of Mo in Cl3Mo, bonded to 3 Cl, and to 2 Co of the surface; its own record has a doubt; its sort is unchecked against measurements", "r²SCAN": 228.3, "RPBE": 228.38, "PBEsol": 228.42}, {"member": "MoO₂Cl₂", "note": "3d5/2 of Mo in MoO2, bonded to 2 O, and to 3 Co of the surface; its sort is unchecked against measurements", "r²SCAN": 228.46, "RPBE": 228.43, "PBEsol": 228.45}], "agreement": {"margin": 0.1, "all methods": {"on_each_member's_sign": {"agree": 2, "disagree": 0}, "on_each_pair's_order": {"agree": 0, "disagree": 0, "too_close_to_tell": 1}}, "RPBE against r²SCAN": {"on_each_member's_sign": {"agree": 2, "disagree": 0}, "on_each_pair's_order": {"agree": 0, "disagree": 0, "too_close_to_tell": 1}, "mean_difference": 0.025, "mean_absolute_difference_as_percent_of_the_mean_size": 0.0, "mean_absolute_difference_in_changes_between_members_as_percent_of_their_mean_size": 68.7}, "PBEsol against r²SCAN": {"on_each_member's_sign": {"agree": 2, "disagree": 0}, "on_each_pair's_order": {"agree": 0, "disagree": 0, "too_close_to_tell": 1}, "mean_difference": 0.055, "mean_absolute_difference_as_percent_of_the_mean_size": 0.0, "mean_absolute_difference_in_changes_between_members_as_percent_of_their_mean_size": 81.2}}}, {"quantity": "Cl 2p3/2 binding energy from the Fermi level, in eV", "methods_and_checks": ["Plane-wave PAW DFT in VASP 6.6.1, as the difference of total energies with and without a core hole, corrected on a surface for the hole's periodic images. Each functional takes the same structure, which r²SCAN+rVV10 in our DFT code relaxed, mostly from a learned potential's proposal. Each element's binding energies are tied to one measured line, so the functionals' agreement on their size shows little, and it's their changes between members that test them. The runs have a frozen core, and on our test molecules r²SCAN's 2p shifts of Al, Si, P and S were on average 6 to 7% larger than all-electron PySCF's, by up to 0.6 eV, and some metals' were off by as large a share or more. A small shift whose initial- and final-state parts nearly cancel can be off by a larger one. A member with unlike atoms of an element gives the sort that its note names. Unless the quantity names an element, that atom can be of another element from one member to the next, as the one that binds comes first. Outside metals each face has its own zero, its vacuum level, so a change of binding energy between faces includes that of their potentials, and spectra wouldn't show it as it stands. Members can differ in their site and coverage, and their own records have the known errors."], "members": [{"member": "MoCl₅", "note": "2p3/2 of Cl, bonded to 3 Co of the surface; its own record has a doubt; its sort is unchecked against measurements", "r²SCAN": 198.53, "RPBE": 198.6, "PBEsol": 198.65}, {"member": "MoO₂Cl₂", "note": "2p3/2 of Cl, bonded to 3 Co of the surface; its sort is unchecked against measurements", "r²SCAN": 198.6, "RPBE": 198.68, "PBEsol": 198.69}], "agreement": {"margin": 0.1, "all methods": {"on_each_member's_sign": {"agree": 2, "disagree": 0}, "on_each_pair's_order": {"agree": 0, "disagree": 0, "too_close_to_tell": 1}}, "RPBE against r²SCAN": {"on_each_member's_sign": {"agree": 2, "disagree": 0}, "on_each_pair's_order": {"agree": 0, "disagree": 0, "too_close_to_tell": 1}, "mean_difference": 0.075, "mean_absolute_difference_as_percent_of_the_mean_size": 0.0, "mean_absolute_difference_in_changes_between_members_as_percent_of_their_mean_size": null}, "PBEsol against r²SCAN": {"on_each_member's_sign": {"agree": 2, "disagree": 0}, "on_each_pair's_order": {"agree": 0, "disagree": 0, "too_close_to_tell": 1}, "mean_difference": 0.105, "mean_absolute_difference_as_percent_of_the_mean_size": 0.1, "mean_absolute_difference_in_changes_between_members_as_percent_of_their_mean_size": null}}}, {"quantity": "shift from the substrate's own line, of a surface atom that the species has changed, in eV", "methods_and_checks": ["Plane-wave PAW DFT in VASP 6.6.1, as the difference of total energies with and without a core hole, corrected on a surface for the hole's periodic images. Each functional takes the same structure, which r²SCAN+rVV10 in our DFT code relaxed, mostly from a learned potential's proposal. Each element's binding energies are tied to one measured line, so the functionals' agreement on their size shows little, and it's their changes between members that test them. The runs have a frozen core, and on our test molecules r²SCAN's 2p shifts of Al, Si, P and S were on average 6 to 7% larger than all-electron PySCF's, by up to 0.6 eV, and some metals' were off by as large a share or more. A small shift whose initial- and final-state parts nearly cancel can be off by a larger one. A member with unlike atoms of an element gives the sort that its note names. Unless the quantity names an element, that atom can be of another element from one member to the next, as the one that binds comes first. Outside metals each face has its own zero, its vacuum level, so a change of binding energy between faces includes that of their potentials, and spectra wouldn't show it as it stands. Members can differ in their site and coverage, and their own records have the known errors."], "members": [{"member": "MoCl₅", "note": "2p3/2 of surface Co bonded to 9 Co, and to Mo of the species; its own record has a doubt; its sort is unchecked against measurements", "r²SCAN": 0.25, "RPBE": 0.29, "PBEsol": 0.29}, {"member": "MoO₂Cl₂", "note": "2p3/2 of surface Co bonded to 9 Co, and to O and Mo of the species; its own record has a doubt; its sort is unchecked against measurements", "r²SCAN": -0.01, "RPBE": -0.08, "PBEsol": -0.09}], "agreement": {"margin": 0.1, "all methods": {"on_each_member's_sign": {"agree": 1, "disagree": 0, "too_close_to_tell": 1}, "on_each_pair's_order": {"agree": 1, "disagree": 0}}, "RPBE against r²SCAN": {"on_each_member's_sign": {"agree": 1, "disagree": 0, "too_close_to_tell": 1}, "on_each_pair's_order": {"agree": 1, "disagree": 0}, "mean_difference": -0.015, "mean_absolute_difference_as_percent_of_the_mean_size": 42.3, "mean_absolute_difference_in_changes_between_members_as_percent_of_their_mean_size": 42.3}, "PBEsol against r²SCAN": {"on_each_member's_sign": {"agree": 1, "disagree": 0, "too_close_to_tell": 1}, "on_each_pair's_order": {"agree": 1, "disagree": 0}, "mean_difference": -0.02, "mean_absolute_difference_as_percent_of_the_mean_size": 46.2, "mean_absolute_difference_in_changes_between_members_as_percent_of_their_mean_size": 46.2}}}]}